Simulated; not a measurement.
{"formula": "CoAl", "space_group": "Pm-3m", "property": "relaxed structure and ground state", "method": {"name": "r²SCAN-L", "program": "VASP 6.6.1", "in_general": "The crystal is relaxed with density functional theory in VASP, a plane-wave PAW code, using r²SCAN-L, a meta-GGA functional that takes the density's Laplacian in place of the orbitals' kinetic energy, with spin. DFT starts from a learned potential's guess (PET-MAD or PET-OMat) where that lies near the starting structure, and from the starting structure too where the guess goes far. A few collinear magnetic orders are tried wherever a moment survives, and the relaxation keeps the starting symmetry unless such an order lowers it. All this is at 0 K, for perfectly ordered crystals, without zero-point energy, spin–orbit coupling, a Hubbard U or long-range dispersion forces. VASP gives the energies, forces and stresses, and our own optimiser moves the atoms and the cell, with the stress corrected for the finite cutoff. With moments it converges badly in VASP at these settings. In our tests on 16 small magnets a tenth of its runs failed, and only four crystals had a result after four or more hours on 16 CPUs. Four elements that it doesn't take here converged in it to energies that seem too low by over 0.1 eV per atom, and a compound could do the same.", "caveats": ["In our tests this functional took one or more elements, which it isn't run on, to energies that seem too low by over 0.1 eV per atom. A compound could do the same."]}, "values": {"volume_Å3_per_atom": 11.32, "density_g_per_cm3": 6.3, "formation_energy_eV_per_atom": -0.581, "band_gap_eV": 0.0, "magnetic_order": "none"}, "structure": {"cell": {"a": 2.829}, "sites": [["Co", "1a", 0, 0, 0], ["Al", "1b", 0.5, 0.5, 0.5]], "relaxed_in": "r²SCAN-L", "starting_structure": "a calculated one from the Open Quantum Materials Database", "before_relaxation": {"space_group": "Pm-3m", "cell": {"a": 2.82}, "sites": [["Co", "1a", 0, 0, 0], ["Al", "1b", 0.5, 0.5, 0.5]]}}, "notes_on_the_results": {"notes": ["Relaxed CoAl: space group Pm-3m, 2 atoms in the primitive cell, 11.32 Å³ per atom, 6.30 g/cm³", "Neighbours: Co has 8 Al at 2.45 Å and 6 Co at 2.83 Å. Al has 8 Co at 2.45 Å and 6 Al at 2.83 Å.", "Formation energy: −0.581 eV per atom, from ferromagnetic fcc Co (space group Fm-3m, not its usual form) and fcc Al (space group Fm-3m).", "Magnetism: no moments. No lower state came from starting with parallel or opposed spins.", "Band gap (r²SCAN-L): none, so it is a metal. The density of states at the Fermi level, averaged over about 0.1 eV, is 0.34 per eV per atom."]}, "run_times": {"this_calculation": ["VASP, r²SCAN-L single point, 9 runs (light settings): from 27 s (2 atoms, 13×13×13 k-mesh) to 3.6 min (4 atoms, 1,024 k-points, spin-polarised) on 4 vCPUs, summing to 13 min.", "The learned potential PET-OMat, finite-difference Hessian to precondition DFT's relaxation, 2 runs (2 atoms): 8 s each on 4 vCPUs (AMD EPYC).", "VASP, r²SCAN-L relaxation, 2 runs (2 atoms, 3 steps): 91 s (4,394 k-points) and 1.7 min (2,048 k-points) on 4 vCPUs.", "VASP, r²SCAN-L single point with band energies (2 atoms, 2,048 k-points, bands at 176 k-points): 76 s on 4 vCPUs (AMD EPYC).", "Together these used 72 vCPU-minutes."]}}